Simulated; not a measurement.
{"formula": "MgMnVF6", "space_group": "P4_2nm", "property": "effective masses", "method": {"name": "r²SCAN+U without spin–orbit coupling or phonons, as the bare bands' conductivity masses, averaged over each edge's carriers at 300 K", "program": "The DFT code and BoltzTraP2 26.3.1"}, "notes": ["A carrier's mass is the harmonic mean over directions.", "The distance to the next band is the least at one k-point, among the states within 0.1 eV of the edge.", "A density-of-states mass is that of one band with both spins which would hold as many carriers.", "The moments are held in their order, which a real crystal may have lost at 300 K. Another order, even of nearly the same energy, can halve or double a heavy mass.", "Values are capped at 50 mₑ. A heavier mass is only rough, and the interpolation's noise can make it far too light.", "These masses can depend strongly on the U, and with the same U two codes differed by a quarter in one of our tests. Real carriers in such a crystal may hop as small polarons, which are left out.", "The remaining notes are on the crystal's structure and ground state.", "In our tests on five chlorides and bromides, the gap in r²SCAN with a U was up to 1.5 eV too narrow. We have tested no fluoride, whose gap may be several eV too narrow.", "r²SCAN+U can choose the wrong magnetic order, or give one to a crystal that really has none."], "caution": "Some of these results are doubtful; see the notes after them.", "values": {"electron_mass_mₑ": 0.56, "electron_masses_by_direction_mₑ": {"in the ab plane": 0.57, "along c": 0.54}, "electron_density_of_states_mass_mₑ": 0.35, "effective_density_of_conduction_states_at_300_K_per_cm3": 5.2e+18, "conduction_bottom_at": "Γ", "distance_to_the_next_conduction_band_of_its_spin_eV": 1.53, "distance_to_the_conduction_bottom_of_the_other_spin_eV": 0.22, "hole_mass_mₑ": "over 50", "hole_masses_by_direction_mₑ": {"in the ab plane": 48, "along c": "over 50"}, "hole_density_of_states_mass_mₑ": 13, "effective_density_of_valence_states_at_300_K_per_cm3": 1.2e+21, "valence_top_at": "Γ", "distance_to_the_next_valence_band_of_its_spin_eV": 0.0, "distance_to_the_valence_top_of_the_other_spin_eV": 2.06}, "structure": {"cell": {"a": 4.783, "c": 9.566}, "sites": [["Mg", "2a", 0, 0, 0], ["Mn", "2a", 0, 0, 0.3334], ["V", "2a", 0, 0, 0.6658], ["F", "4c", 0.1897, 0.1897, 0.8395], ["F", "4c", 0.1932, 0.1932, 0.1576], ["F", "4c", 0.2057, 0.2057, 0.5018]], "relaxed_in": "r²SCAN+U (U = 1.7 eV on Mn and 1 eV on V)", "starting_structure": "a calculated one from the Alexandria database"}, "ground_state": {"method": "r²SCAN+U", "program": "dft", "energy_above_hull_meV_per_atom": 5, "magnetic_order": "ferrimagnetic"}, "notes_on_the_results": {"notes": ["Holes, whose edge lies at Γ: 47.7 mₑ in the ab plane and 77 along c, with a harmonic mean of 55. Their density-of-states mass, that of one band with both spins which would hold as many carriers as all their valleys do, is 13.4 mₑ. At the edge's own wavevector, the next band of its spin lies 0.05 eV lower. Among the states within 0.1 eV of the edge, that vertical distance falls to zero. The other spin's edge lies about 2.06 eV lower."], "on_the_method": {"known_error": "We have no test on magnets or on bands as narrow as its holes', whose masses depend strongly on the functional and the U, and whose real carriers often hop as small polarons."}}, "run_times": {"this_property": ["r²SCAN+U single point with band energies, 5 runs (18 atoms, 200 k-points, spin-polarised): from 22 s (bands at 32 k-points) to 84 s (bands at 320 k-points) on 16 vCPUs (AMD EPYC), summing to 3.6 min.", "BoltzTraP2, band interpolation and Boltzmann transport (18 atoms, 8 bands, 113 irreducible k-points): 4 s on 4 vCPUs (Intel Xeon).", "Together these used 58 vCPU-minutes."]}}